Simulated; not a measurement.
{"film": "amorphous In–Ga–Zn oxide (In:Ga:Zn = 1:1:2)", "defect": "an oxygen vacancy", "method": "Plane-wave PAW DFT in VASP 6.6.1, with the potentials In_d, Ga_d_GW, Zn, O and H, at 450 eV, in a periodic amorphous cell of about 72 metal atoms, made self-consistent at the one k-point (¼, ¼, ¼). Each run begins with a rough one in PBEsol, which in a charged cell gives a BRMIX warning, as it starts from neutral atoms. Every run is a single point at a structure that r²SCAN relaxed in our DFT code, in a cell that a learned potential had quenched. A defect's structure is a minimum from a search about one site. It needn't be the lowest there, nor its charge the stable one. The cell has one defect for about 100 O, and a uniform background cancels any charge. Its O are matched to the perfect film's by the least movement, which also names any vacant site, and a distance from the defect is from the nearest of that site and its H. r²SCAN and LAK are meta-GGAs, and HSE06 is a screened hybrid. A quadrupole coupling, as NMR sees it, is C_Q = eQV_zz/h, where V_zz is the largest principal value in size of the electric field gradient at the nucleus, with the atoms at rest and no spin. η is that tensor's asymmetry, from 0 to 1, and near 1 the sign of C_Q means little. Q is 2.85783 for ²H, −25.58 for ¹⁷O, 772 for ¹¹⁵In, 107 for ⁷¹Ga and 122 for ⁶⁷Zn, in mb (Pyykkö, Mol. Phys. 116, 1328, 2018), the last good to 8%. The cores are frozen, so their polarisation is left out. The atoms described are any H, any hydroxyl's O, the nearest metal to any H on metal and, where electrons are trapped, the nearby metal or pair of metals whose spheres gain most s electrons in r²SCAN. Beside an H, those must also match the metals that hold the electrons in our DFT code. If that leaves no O or no metal, the most changed one is added, which is that within 4 Å whose 1s level the defect moves most, up or down. In, Ga and Zn count as bonded to O within 2.65, 2.35 and 2.5 Å, and to H within 2.45, 2.2 and 2.25, and H to O within 1.3.", "film's_making": "The film is modelled by 8 cubic, periodic and stoichiometric cells of 162 atoms, with no surface and no hydrogen of their own. A learned potential cooled each from a melt, at 30 K/ps from 1,900 to 700 K, at no pressure. Most compositions were cooled more slowly, but those like this one then tend to crystallise. r²SCAN relaxed the cells to zero pressure, though a cube keeps a shear stress of about 1 GPa, and aged them: it put a vacancy (neutral, and +2) or a proton at each O, or a hydride beside each metal atom, relaxed, undid that and relaxed again, and kept any form that was over 0.04 eV lower with no O–O or metal–metal bond. A wider search can still find lower ones. A sputtered or ALD film isn't made so, and its structure may differ.", "known_errors": "Against PySCF's r²SCAN with all electrons in 11 small molecules, the gradients at In, Ga and Zn were on average 10 to 12% too small with the usual potentials, and 2 to 4% with semicore ones, which free the next s and p shells. With either they were about 4% too small at O, and 3% too large at H. In four cells of amorphous InGaZnO₄, semicore potentials raised In's by 10%, Ga's by 9% and Zn's by 4%. No value here is corrected for that. In five defects' cells with the usual potentials, a cutoff of 600 eV or four k-points moved an element's in r²SCAN by under 1% on average. No larger cell was tried, and no second code has repeated a film.", "lab_check": "Against seven measured couplings of Zn, Ga and O in crystalline oxides and hydroxides, r²SCAN's median miss was 20%, which misses our bar of 15%, LAK's 20% and HSE06's 18%. r²SCAN's were 20 to 26% too small at three Ga, 43% at the one Zn, and up to 17% too large at three O. With semicore potentials, which we tried afterwards, its median miss was 18%. We found none at In or H, or in a film.", "series": "Quadrupole couplings: oxygen vacancies in amorphous In–Ga–Zn oxide (In:Ga:Zn = 1:1:2)", "cell": {"name": "cell 6, site 122", "atoms_with_no_defect": "In18 Ga18 Zn36 O90", "side_Å": 12.8, "film's_density_g/cm³": 5.67}, "charge": "+2", "metals_about_the_vacant_site_in_the_perfect_film": "In4", "atoms_within_4_Å_of_the_defect_or_described_below,_by_their_numbers_in_this_cell,_xyz_in_Å": "the vacant site: 0.00 0.00 0.00; O 72: 1.15 1.22 0.15; In 8: -0.01 1.71 -1.54; In 16: 0.52 -0.52 2.29; In 3: 2.32 -0.42 -0.64; O 118: -1.35 0.23 -2.22; O 157: 1.99 -1.48 1.19; Zn 37: -0.01 -1.28 -2.48; O 75: 1.36 0.22 -2.52; O 100: -1.32 -2.33 -1.18; O 94: -1.61 2.46 -0.16; O 89: -0.62 -2.50 1.60; O 151: -1.42 0.15 2.73; O 102: 1.43 -2.58 -1.22; In 17: -2.69 1.34 1.39; Ga 27: -0.08 -3.32 -0.11; Ga 23: 2.52 1.90 1.33; In 5: -3.02 -1.19 -1.11; O 139: 1.80 1.15 2.81; O 135: -3.35 -0.67 0.92; Zn 55: -2.27 -1.72 2.27; O 137: 3.75 0.62 0.71", "about_this_form": ["The film doesn't go back once this defect is undone, so its changes include a lasting rearrangement."], "nuclei": [{"nucleus": "¹⁷O of atom 72", "is": "the most changed O within 4 Å", "neighbours_(and_how_many_O_each_metal_has)": "Ga at 1.94 Å (4 O), In at 2.10 Å (5 O), In at 2.16 Å (6 O)", "from_the_defect_Å": 1.68, "in_the_perfect_film": "Ga at 1.89 Å (4 O), Zn at 2.01 Å (4 O), Zn at 2.03 Å (5 O), In at 2.12 Å (6 O)", "moved_from_there_Å": 1.35, "in_the_perfect_film_in_r²SCAN": {"C_Q_MHz": 2.69, "η": 0.98}, "C_Q_MHz": {"r²SCAN": 2.73, "LAK": 2.47, "HSE06": 2.93}, "η": {"r²SCAN": 0.87, "LAK": 0.95, "HSE06": 0.81}}, {"nucleus": "⁶⁷Zn of atom 37", "is": "the most changed metal within 4 Å", "neighbours": "O at 1.97, 2.03, 2.03, 2.12 and 2.31 Å; nearest metal Zn at 2.99 Å", "from_the_defect_Å": 2.79, "in_the_perfect_film": "O at 1.92, 2.02, 2.04 and 2.15 Å; nearest metal In at 2.95 Å", "moved_from_there_Å": 0.28, "in_the_perfect_film_in_r²SCAN": {"C_Q_MHz": -22.8, "η": 0.43}, "C_Q_MHz": {"r²SCAN": -15.4, "LAK": -15.7, "HSE06": -16.0}, "η": {"r²SCAN": 0.71, "LAK": 0.72, "HSE06": 0.69}}], "other_atoms_within_4_Å": {"columns": "the atom (and its neighbours), its distance from the defect in Å, C_Q in MHz in the perfect film in r²SCAN, the same here in r²SCAN, LAK and HSE06, and η here in r²SCAN", "rows": ["In 8 (5 O, was 6 O) 2.30 -222 -171 -170 -186 0.36", "In 16 (5 O, was 6 O) 2.41 200 -212 -212 -223 0.65", "In 3 (6 O) 2.44 -215 -222 -220 -233 0.93", "O 118 (In2Zn2) 2.61 -1.41 2.92 2.64 3.09 0.64", "O 157 (In2Zn2) 2.75 2.09 2.78 2.65 2.90 0.69", "O 75 (In2Zn2) 2.87 2.33 -2.35 -2.26 -2.34 0.59", "O 100 (InGaZn2) 2.92 -2.47 -3.29 -3.05 -3.54 0.15", "O 94 (In2Zn2) 2.94 -4.01 -3.00 -2.84 -3.17 0.28", "O 89 (InGaZn2) 3.03 -4.05 -3.18 -2.99 -3.34 0.57", "O 151 (In3Zn) 3.08 2.64 2.81 2.67 2.99 0.41", "O 102 (InGaZn3, was InGaZn2) 3.19 -2.69 2.89 2.74 2.96 0.81", "In 17 (5 O) 3.31 215 -166 -163 -176 0.53", "Ga 27 (5 O) 3.32 11.2 16.6 16.8 17.0 0.77", "Ga 23 (4 O) 3.43 -23.2 -21.6 -21.7 -22.6 0.94", "In 5 (6 O, was 5 O) 3.43 212 259 257 271 0.92", "O 139 (InGaZn) 3.53 5.00 4.48 4.22 4.62 0.59", "O 135 (In2Zn2) 3.54 -3.50 1.81 1.77 1.92 0.26", "Zn 55 (4 O) 3.64 25.9 25.7 26.2 26.1 0.63", "O 137 (InGaZn2) 3.87 4.32 3.03 2.83 3.14 0.49"]}, "run_times": ["r²SCAN ground state, with core levels and field gradients, in VASP, 2 runs (161 to 162 atoms): 575 to 817 s each on 16 vCPUs (AMD EPYC).", "LAK ground state, with core levels and field gradients, in VASP (161 atoms): 728 s on 16 vCPUs (AMD EPYC).", "HSE06 ground state, with core levels and field gradients, in VASP (161 atoms): 3,162 s on 16 vCPUs (AMD EPYC)."]}